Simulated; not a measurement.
{"formula": "Nd4GeO8", "space_group": "Pnma", "property": "electric field gradients and quadrupole couplings", "method": {"name": "r²SCAN", "program": "our DFT code", "known_error": "In our tests on 74 crystals, 83 quadrupole couplings of various elements lay typically 10% from the measured ones, and within 25% four times in five, though small ones can be far off."}, "notes": ["The gradients are for atoms at rest. Vzz is the tensor's principal value of largest size. A coupling is the size of eQVzz/h, for the isotope's tabulated quadrupole moment Q (Stone, IAEA, INDC(NDS)-0833, 2021). A site's number counts its element's sites in the structure's order.", "Any hyperfine field from the 4f moments of Nd is left out.", "The remaining notes are on the crystal's structure and ground state.", "A measured crystal that otherwise matches it is reported with a distortion to a lower symmetry, which the calculated one lacks.", "Nd is calculated as trivalent, with its 4f electrons held in the core, so their moment and levels are left out. Its PAW file is pslibrary's, regenerated with an added f projector that was set by agreement with VASP.", "The gap in r²SCAN is usually too narrow, but the 4f levels that are left out, above all Pr's and Tb's, can really lie inside a wide gap, and make the real one narrower still."], "caution": "Some of these results are doubtful; see the notes after them.", "structure": {"cell": {"a": 18.045, "b": 7.49, "c": 5.763}, "sites": [["Nd", "4c", 0.014, 0.25, 0.0189], ["Nd", "4c", 0.2181, 0.25, 0.0432], ["Nd", "8d", 0.1029, 0.009, 0.5225], ["Ge", "4c", 0.3083, 0.25, 0.5103], ["O", "4c", 0.1162, 0.25, 0.2712], ["O", "4c", 0.1259, 0.25, 0.7786], ["O", "4c", 0.3382, 0.25, 0.8021], ["O", "4c", 0.3826, 0.25, 0.3072], ["O", "8d", 0.006, 0.5193, 0.2585], ["O", "8d", 0.2446, 0.5615, 0.9299]], "relaxed_in": "r²SCAN", "starting_structure": "a measured one from the Crystallography Open Database"}, "values": {"sites": {"Nd1": {"Vzz_1e21_V_per_m2": null}, "Nd2": {"Vzz_1e21_V_per_m2": null}, "Nd3": {"Vzz_1e21_V_per_m2": null}, "Ge": {"Vzz_1e21_V_per_m2": 2.54, "asymmetry": 0.32, "isotope": "73Ge", "quadrupole_coupling_size_MHz": 12.0, "highest_NQR_line_MHz": 1.99}, "O1": {"Vzz_1e21_V_per_m2": -1.3, "asymmetry": 0.27, "Vzz_axis": "towards a neighbouring Nd", "isotope": "17O", "quadrupole_coupling_size_MHz": 0.802, "highest_NQR_line_MHz": 0.237}, "O2": {"Vzz_1e21_V_per_m2": -0.64, "asymmetry": 0.4, "Vzz_axis": "at 57° to its shortest bond (to Nd)", "isotope": "17O", "quadrupole_coupling_size_MHz": 0.396, "highest_NQR_line_MHz": 0.115}, "O3": {"Vzz_1e21_V_per_m2": 9.46, "asymmetry": 0.03, "Vzz_axis": "towards a neighbouring Ge", "isotope": "17O", "quadrupole_coupling_size_MHz": 5.86, "highest_NQR_line_MHz": 1.76}, "O4": {"Vzz_1e21_V_per_m2": 7.95, "asymmetry": 0.26, "Vzz_axis": "towards a neighbouring Ge", "isotope": "17O", "quadrupole_coupling_size_MHz": 4.92, "highest_NQR_line_MHz": 1.46}, "O5": {"Vzz_1e21_V_per_m2": 0.99, "asymmetry": 0.6, "Vzz_axis": "at 70° to its shortest bond (to Nd)", "isotope": "17O", "quadrupole_coupling_size_MHz": 0.613, "highest_NQR_line_MHz": 0.173}, "O6": {"Vzz_1e21_V_per_m2": 8.42, "asymmetry": 0.19, "Vzz_axis": "towards a neighbouring Ge", "isotope": "17O", "quadrupole_coupling_size_MHz": 5.21, "highest_NQR_line_MHz": 1.55}}}, "ground_state": {"method": "r²SCAN", "program": "our DFT code", "energy_above_hull_meV_per_atom": 0, "magnetic_order_without_4f_moments": "none"}, "notes_on_the_results": {"notes": ["In 10²¹ V/m², Vzz comes out as +12.1 (asymmetry 0.17) at Nd1, −8.34 (asymmetry 0.64) at Nd2 and +6.79 (asymmetry 0.86) at Nd3. That isn't given as a value, since the 4f electrons are frozen as a round shell, which leaves out their own gradient.", "By Löwdin's projections, O3's p orbital along the axis of Vzz holds 1.53 electrons, and the two across it 1.76 each on average; O4's p orbital along the axis of Vzz holds 1.56 electrons, and the two across it 1.75 each on average; O6's p orbital along the axis of Vzz holds 1.54 electrons, and the two across it 1.75 each on average. These counts move charge from anions to cations, so they compare only between sites with like neighbours, and to about 0.03 electron. In our tests such counts followed large changes of a gradient, but not always those of about 10%.", "Where the asymmetry is near 1, Vzz's sign and axis say little.", "The remaining notes are on the crystal's structure and ground state.", "The crystal's relaxation began in space group Pmc2_1 with 52 atoms in the primitive cell, and ended within 0.03 Å of the higher symmetry of space group Pnma."]}, "run_times": {"this_property": ["Our DFT code, r²SCAN single point with electric field gradients (52 atoms, 60 k-points): 26 s on 16 vCPUs (AMD EPYC).", "Our DFT code, r²SCAN single point (52 atoms, 60 k-points): 49 s on 16 vCPUs (AMD EPYC).", "Together these used 20 vCPU-minutes."]}}